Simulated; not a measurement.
{"series": "Core levels of the products of the adsorption of ethyl compounds, EtX, on bare AlN(10-10)", "what_changes": "the head group X", "about": "These values are gathered from the members' own records, and the series may have further members that aren't given here. A pair of members is compared in the methods that have both. The methods disagree on it if two put it in opposite orders, each by more than any stated margin, and it's otherwise too close to tell if one is within that margin. Signs are counted likewise. A percentage is null where the mean size is within the margin. Agreement between methods doesn't show that they're right.", "quantities": [{"quantity": "shift of the named atom's line from the free molecule's, in eV", "methods_and_checks": ["Plane-wave PAW DFT in VASP 6.6.1, as the difference of total energies with and without a core hole, corrected on a surface for the hole's periodic images. Each functional takes the same structure, which r²SCAN+rVV10 in our DFT code relaxed, mostly from a learned potential's proposal. Each element's binding energies are tied to one measured line, so the functionals' agreement on their size shows little, and it's their changes between members that test them. The runs have a frozen core, and on our test molecules r²SCAN's 2p shifts of Al, Si, P and S were on average 6 to 7% larger than all-electron PySCF's, by up to 0.6 eV, and some metals' were off by as large a share or more. A small shift whose initial- and final-state parts nearly cancel can be off by a larger one. A member with unlike atoms of an element gives the sort that its note names. Unless the quantity names an element, that atom can be of another element from one member to the next, as the one that binds comes first. Outside metals each face has its own zero, its vacuum level, so a change of binding energy between faces includes that of their potentials, and spectra wouldn't show it as it stands. Members can differ in their site and coverage, and their own records have the known errors."], "members": [{"member": "EtOH", "note": "1s of O in C2H5O, bonded to C, and to Al of the surface; counted from free EtOH's O bonded to H and C; its sort is unchecked against measurements", "r²SCAN": -3.19, "HSE06": -3.28, "PBEsol": -3.13}, {"member": "EtSH", "note": "2p3/2 of S in C2H5S, bonded to C, and to 2 Al of the surface; counted from free EtSH's S bonded to H and C; its sort is unchecked against measurements", "r²SCAN": -2.18, "HSE06": -2.2, "PBEsol": -2.11}], "agreement": {"margin": 0.1, "all methods": {"on_each_member's_sign": {"agree": 2, "disagree": 0}, "on_each_pair's_order": {"agree": 1, "disagree": 0}}, "HSE06 against r²SCAN": {"on_each_member's_sign": {"agree": 2, "disagree": 0}, "on_each_pair's_order": {"agree": 1, "disagree": 0}, "mean_difference": -0.055, "mean_absolute_difference_as_percent_of_the_mean_size": 2.0, "mean_absolute_difference_in_changes_between_members_as_percent_of_their_mean_size": 6.9}, "PBEsol against r²SCAN": {"on_each_member's_sign": {"agree": 2, "disagree": 0}, "on_each_pair's_order": {"agree": 1, "disagree": 0}, "mean_difference": 0.065, "mean_absolute_difference_as_percent_of_the_mean_size": 2.4, "mean_absolute_difference_in_changes_between_members_as_percent_of_their_mean_size": 1.0}}}, {"quantity": "C 1s binding energy from the clean face's vacuum level, in eV", "methods_and_checks": ["Plane-wave PAW DFT in VASP 6.6.1, as the difference of total energies with and without a core hole, corrected on a surface for the hole's periodic images. Each functional takes the same structure, which r²SCAN+rVV10 in our DFT code relaxed, mostly from a learned potential's proposal. Each element's binding energies are tied to one measured line, so the functionals' agreement on their size shows little, and it's their changes between members that test them. The runs have a frozen core, and on our test molecules r²SCAN's 2p shifts of Al, Si, P and S were on average 6 to 7% larger than all-electron PySCF's, by up to 0.6 eV, and some metals' were off by as large a share or more. A small shift whose initial- and final-state parts nearly cancel can be off by a larger one. A member with unlike atoms of an element gives the sort that its note names. Unless the quantity names an element, that atom can be of another element from one member to the next, as the one that binds comes first. Outside metals each face has its own zero, its vacuum level, so a change of binding energy between faces includes that of their potentials, and spectra wouldn't show it as it stands. Members can differ in their site and coverage, and their own records have the known errors."], "members": [{"member": "EtOH", "note": "1s of C in C2H5O, bonded to 2 H, O and C; its sort is unchecked against measurements", "r²SCAN": 290.89, "HSE06": 290.88, "PBEsol": 290.88}, {"member": "EtSH", "note": "1s of C in C2H5S, bonded to 2 H, C and S; its sort is unchecked against measurements", "r²SCAN": 289.84, "HSE06": 289.86, "PBEsol": 289.87}], "agreement": {"margin": 0.1, "all methods": {"on_each_member's_sign": {"agree": 2, "disagree": 0}, "on_each_pair's_order": {"agree": 1, "disagree": 0}}, "HSE06 against r²SCAN": {"on_each_member's_sign": {"agree": 2, "disagree": 0}, "on_each_pair's_order": {"agree": 1, "disagree": 0}, "mean_difference": 0.005, "mean_absolute_difference_as_percent_of_the_mean_size": 0.0, "mean_absolute_difference_in_changes_between_members_as_percent_of_their_mean_size": 2.9}, "PBEsol against r²SCAN": {"on_each_member's_sign": {"agree": 2, "disagree": 0}, "on_each_pair's_order": {"agree": 1, "disagree": 0}, "mean_difference": 0.01, "mean_absolute_difference_as_percent_of_the_mean_size": 0.0, "mean_absolute_difference_in_changes_between_members_as_percent_of_their_mean_size": 3.8}}}, {"quantity": "shift from the substrate's own line, of a surface atom that the species has changed, in eV", "methods_and_checks": ["Plane-wave PAW DFT in VASP 6.6.1, as the difference of total energies with and without a core hole, corrected on a surface for the hole's periodic images. Each functional takes the same structure, which r²SCAN+rVV10 in our DFT code relaxed, mostly from a learned potential's proposal. Each element's binding energies are tied to one measured line, so the functionals' agreement on their size shows little, and it's their changes between members that test them. The runs have a frozen core, and on our test molecules r²SCAN's 2p shifts of Al, Si, P and S were on average 6 to 7% larger than all-electron PySCF's, by up to 0.6 eV, and some metals' were off by as large a share or more. A small shift whose initial- and final-state parts nearly cancel can be off by a larger one. A member with unlike atoms of an element gives the sort that its note names. Unless the quantity names an element, that atom can be of another element from one member to the next, as the one that binds comes first. Outside metals each face has its own zero, its vacuum level, so a change of binding energy between faces includes that of their potentials, and spectra wouldn't show it as it stands. Members can differ in their site and coverage, and their own records have the known errors."], "members": [{"member": "EtOH", "note": "2p3/2 of surface Al bonded to 3 N, and to O of the species; its sort is unchecked against measurements", "r²SCAN": 0.37, "HSE06": 0.39, "PBEsol": 0.34}, {"member": "EtSH", "note": "2p3/2 of surface Al bonded to 3 N, and to S of the species; the mean of 1 at 0.44 and 1 at 0.91 in r²SCAN; its sort is unchecked against measurements", "r²SCAN": 0.68, "HSE06": 0.74, "PBEsol": 0.64}], "agreement": {"margin": 0.1, "all methods": {"on_each_member's_sign": {"agree": 2, "disagree": 0}, "on_each_pair's_order": {"agree": 1, "disagree": 0}}, "HSE06 against r²SCAN": {"on_each_member's_sign": {"agree": 2, "disagree": 0}, "on_each_pair's_order": {"agree": 1, "disagree": 0}, "mean_difference": 0.04, "mean_absolute_difference_as_percent_of_the_mean_size": 7.6, "mean_absolute_difference_in_changes_between_members_as_percent_of_their_mean_size": 12.9}, "PBEsol against r²SCAN": {"on_each_member's_sign": {"agree": 2, "disagree": 0}, "on_each_pair's_order": {"agree": 1, "disagree": 0}, "mean_difference": -0.035, "mean_absolute_difference_as_percent_of_the_mean_size": 6.7, "mean_absolute_difference_in_changes_between_members_as_percent_of_their_mean_size": 3.2}}}]}